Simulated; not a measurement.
{"formula": "La6Ru2Rh", "space_group": "C2/m", "property": "relaxed structure and formation energy", "method": {"name": "r²SCAN", "program": "dft", "known_error": "On alloys and other crystals with few anions or none in our tests, it missed measured formation enthalpies by 0.05 eV per atom and volumes by 1.5% on average. Its competing phases and elements may have used any of our builds. Put on one zero, their energies agreed within 0.13 meV per atom in nine of ten, but about one magnetic run in fifty ended in another state."}, "notes": ["The hull is built from a list of measured and predicted phases of these elements, in the same method. Most of those were relaxed by a learned potential and then loosely by DFT, which in a few left the potential's cell as it was.", "In our tests the cohesive energies of 22 transition metals missed by 0.4 eV per atom on average, and a compound carries its elements' errors in proportion.", "The states at the Fermi level are averaged over about 0.1 eV.", "A label such as La1 counts that element's sites, in the structure's order.", "The formation energy is relative to double hcp La, hcp Ru and fcc Rh.", "Our list of phases has no other structure of this formula, so none was compared."], "caution": "Some of these results are doubtful; see the notes after them.", "structure": {"cell": {"a": 12.2, "b": 4.266, "c": 11.468, "beta": 109.49}, "sites": [["La", "4i", 0.006, 0, 0.2535], ["La", "4i", 0.3297, 0, 0.4166], ["La", "4i", 0.334, 0, 0.9111], ["Ru", "4i", 0.3312, 0, 0.6716], ["Rh", "2a", 0, 0, 0]], "relaxed_in": "r²SCAN", "before_relaxation": {"source": "a calculated one from the Alexandria database", "space_group": "C2/m", "cell": {"a": 12.411, "b": 4.249, "c": 11.528, "beta": 110.28}, "sites": [["La", "4i", 0.0056, 0, 0.2533], ["La", "4i", 0.3294, 0, 0.4174], ["La", "4i", 0.3345, 0, 0.9114], ["Ru", "4i", 0.333, 0, 0.6703], ["Rh", "2a", 0, 0, 0]]}}, "values": {"formation_energy_eV_per_atom": -0.385, "energy_above_hull_meV_per_atom": 32, "cohesive_energy_eV_per_atom": 5.01, "band_gap_eV": 0.0, "states_at_fermi_level_per_eV_per_atom": 0.7, "unenhanced_sommerfeld_coefficient_mJ_per_K2_per_mol_of_atoms": 1.65, "density_g_per_cm3": 6.72, "volume_Å3_per_atom": 31.26, "magnetic_order": "ferromagnetic", "kind_of_order_is_decided_in_this_method": false, "net_moment_μB_per_formula_unit": 0.46, "dimensions_of_bonding": 3, "is_polar": false, "nearest_neighbours_Å": {"La–Ru": 2.74, "La–Rh": 2.88}, "neighbours": {"La1": "2 Ru at 2.85 Å, 1 Rh at 2.88 Å and 6 La at 3.76 to 3.94 Å", "La2": "3 Ru (2 at 2.85 and 1 at 2.92 Å) and 6 La at 3.76 to 3.95 Å", "La3": "1 Ru at 2.74 Å, 2 Rh at 2.88 Å and 6 La at 3.79 to 3.96 Å", "Ru": "6 La (1 at 2.74, 4 at 2.85 and 1 at 2.92 Å) [octahedron, angles 83 to 98°]", "Rh": "6 La at 2.88 Å [octahedron, angles 82 to 98°]"}, "lowest_mixture_of_other_formulas": [{"formula": "La2Ru", "space_group": "Pnma", "share_of_atoms": 0.667, "formation_energy_eV_per_atom": -0.319, "structure_is_from": "OQMD"}, {"formula": "La7Rh3", "space_group": "P6_3mc", "share_of_atoms": 0.185, "formation_energy_eV_per_atom": -0.572, "structure_is_from": "the Materials Project"}, {"formula": "La5Rh3", "space_group": "P-1", "share_of_atoms": 0.148, "formation_energy_eV_per_atom": -0.67, "structure_is_from": "Alexandria"}], "energy_above_that_mixture_meV_per_atom": 32}, "notes_on_the_results": {"notes": ["DFT reaches this structure both by itself and after a learned potential has taken the relaxation's first steps. No distortion of lower symmetry was looked for, except any that an order of spins or orbitals brings, so the crystal may be unstable against one.", "The relaxed crystal is itself among the listed phases, one from Alexandria.", "The magnetic order is undecided, since the lowest states are too close to rank with confidence. DFT often gives a metal weak moments that the real one lacks, so this one's may not be real."]}, "run_times": {"relaxation_and_ground_state": ["The learned potential PET-MAD, first guess at the structure, which DFT may not use (9 atoms): 16 s on 4 vCPUs (AMD EPYC).", "r²SCAN single point, 3 runs (9 atoms): from 16 s (135 k-points, light settings) to 42 s (36 k-points, spin-polarised) on 4 vCPUs (AMD EPYC), summing to 82 s.", "r²SCAN single point, 10 runs (9 atoms): from 13 s (135 k-points, spin-polarised, light settings) to 57 s (384 k-points, spin-polarised) on 16 vCPUs (AMD EPYC), summing to 4.0 min.", "r²SCAN relaxation, 3 runs (9 atoms, spin-polarised): from 21 s (54 k-points, 4 steps) to 1.9 min (180 k-points, 8 steps) on 16 vCPUs (AMD EPYC), summing to 3.2 min.", "r²SCAN single point with band energies (9 atoms, 384 k-points, bands at 236 k-points, spin-polarised): 86 s on 16 vCPUs (AMD EPYC).", "Together these used 2.4 vCPU-hours."]}}